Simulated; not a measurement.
{"formula": "K2UTiTe4", "space_group": "P2/m", "property": "effective masses", "method": {"name": "r²SCAN+rVV10 without spin–orbit coupling or phonons, as the bare bands' conductivity masses, averaged over each edge's carriers at 300 K", "program": "The DFT code and BoltzTraP2 26.3.1", "known_error": "We have no test on magnets or on f bands, whose masses depend strongly on the functional."}, "notes": ["A carrier's mass is the harmonic mean over directions.", "The distance to the next band is the least at one k-point, among the states within 0.1 eV of the edge.", "A density-of-states mass is that of one band with both spins which would hold as many carriers.", "The moments are held in their order, which a real crystal may have lost at 300 K. Another order, even of nearly the same energy, can halve or double a heavy mass.", "Values are capped at 50 mₑ. A heavier mass is only rough, and the interpolation's noise can make it far too light.", "In reality an actinide's 5f bands are much changed by spin–orbit coupling and by correlation, which are left out, so the figures for any edge that is made of them are only a rough guide.", "Coordinates of k are in the reciprocal axes of the conventional cell.", "The remaining notes are on the crystal's structure and ground state.", "A partly filled 5f shell has several states in r²SCAN, and a calculation can end in one that is up to 0.1 eV per atom above the lowest, with another gap and another ranking of the magnetic orders.", "The ground state's moments on uranium are the spins alone, without the orbital moments that spin–orbit coupling brings. The real moments on uranium, and their order, may be quite different, or they may vanish.", "r²SCAN+rVV10 can choose the wrong magnetic order, or give one to a crystal that really has none."], "caution": "Some of these results are doubtful; see the notes after them.", "values": {"electron_mass_mₑ": 0.83, "electron_masses_by_direction_mₑ": {"along a": 0.42, "along b": 0.82, "normal to the ab plane": 17}, "electron_density_of_states_mass_mₑ": 1.1, "effective_density_of_conduction_states_at_300_K_per_cm3": 2.8e+19, "conduction_bottom_at": "zone-boundary point k = (0.5, 0.5, 0)", "distance_to_the_next_conduction_band_of_its_spin_eV": 0.46, "distance_to_the_conduction_bottom_of_the_other_spin_eV": 0.68, "hole_mass_mₑ": 1.7, "hole_masses_by_direction_mₑ": {"along b": 0.65, "at 2° from a": 4.1, "at 2° from the normal to the ab plane": "over 50"}, "hole_density_of_states_mass_mₑ": 2.1, "effective_density_of_valence_states_at_300_K_per_cm3": 7.6e+19, "valence_top_at": "zone-boundary point k = (0.5, 0, −0.5)", "distance_to_the_next_valence_band_of_its_spin_eV": 0.1, "distance_to_the_valence_top_of_the_other_spin_eV": 0.85}, "structure": {"cell": {"a": 7.454, "b": 4.398, "c": 8.52, "beta": 107.52}, "sites": [["K", "1a", 0, 0, 0], ["K", "1e", 0.5, 0.5, 0], ["U", "1f", 0, 0.5, 0.5], ["Ti", "1g", 0.5, 0, 0.5], ["Te", "2m", 0.2519, 0, 0.7127], ["Te", "2n", 0.2828, 0.5, 0.302]], "relaxed_in": "r²SCAN+rVV10", "starting_structure": "a calculated one from the Alexandria database"}, "ground_state": {"method": "r²SCAN+rVV10", "program": "dft", "energy_above_hull_meV_per_atom": 14, "magnetic_order": "ferromagnetic", "kind_of_order_is_decided_in_this_method": false}, "notes_on_the_results": {"notes": ["Spin–orbit coupling, which is left out, takes much of r²SCAN+rVV10's gap, so the real masses may be far from these, and even several times lighter.", "Holes, whose edge lies at the zone-boundary point k = (0.5, 0, −0.5): 0.65 mₑ along b, 4.14 at 2° from a and 57 at 2° from the normal to the ab plane, with a harmonic mean of 1.67. Their density-of-states mass, that of one band with both spins which would hold as many carriers as all their valleys do, is 2.08 mₑ. At the edge's own wavevector, the next band of its spin lies 0.20 eV lower. Among the states within 0.1 eV of the edge, that vertical distance falls to about 0.10 eV. The other spin's edge lies about 0.85 eV lower.", "The gap of these bands, 0.12 eV, is well under HSE06's, 0.71, so their edges may be other states than the real ones, or have other shapes.", "The real crystal may be a metal, without these band edges.", "The remaining notes are on the crystal's structure and ground state.", "The magnetic order is undecided, since an order that lay near or below parallel spins in rougher runs has no final run on this structure.", "Calculated moments can open a gap as narrow as this crystal's in one that is really a metal, as r²SCAN's do in TaSe₂, though a real gap may also be wider."]}, "run_times": {"this_property": ["r²SCAN+rVV10 single point with band energies, 5 runs (8 atoms, 140 k-points, spin-polarised): from 36 s (bands at 101 k-points) to 74 s (bands at 320 k-points) on 16 vCPUs (Intel Xeon), summing to 4.6 min.", "BoltzTraP2, band interpolation and Boltzmann transport (8 atoms, 6 bands, 622 irreducible k-points): 7 s on 4 vCPUs (AMD EPYC).", "Together these used 74 vCPU-minutes."]}}